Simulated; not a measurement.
{"formula": "NiMn(PO4)2", "space_group": "P2_1/m", "property": "magnetic ground state among collinear orders", "method": {"name": "r²SCAN+U (U = 2.4 eV on Ni and 1.7 eV on Mn)", "program": "dft", "known_error": "On oxides and halides with a U in our tests, it told rightly whether a magnet has a net moment or is an antiferromagnet in 158 of 184, missed measured ordered moments by 0.3 μB on average, and gave an order to 10 of 11 that really have none. Its competing phases and elements may have used any of our builds. Put on one zero, their energies agreed within 0.13 meV per atom in nine of ten, but about one magnetic run in fifty ended in another state."}, "notes": ["The moments are spins alone, and a site's is that within a sphere whose radius is about 0.4 of its atom's shortest bond.", "A label such as O4 counts that element's sites, in the structure's order.", "In our tests on oxides, the gap in r²SCAN with a U missed measured ones by 0.5 eV on average, and was about as often too wide as too narrow."], "caution": "Some of these results are doubtful; see the notes after them.", "structure": {"cell": {"a": 4.678, "b": 5.632, "c": 9.691, "beta": 90.4}, "sites": [["Ni", "2e", 0.0553, 0.25, 0.234], ["Mn", "2e", 0.4525, 0.25, 0.7243], ["P", "2e", 0.5981, 0.25, 0.4163], ["P", "2e", 0.8827, 0.25, 0.9061], ["O", "2e", 0.2013, 0.25, 0.8738], ["O", "2e", 0.2806, 0.25, 0.4031], ["O", "2e", 0.6882, 0.25, 0.5697], ["O", "2e", 0.8382, 0.25, 0.0581], ["O", "4f", 0.2826, 0.5441, 0.1712], ["O", "4f", 0.2543, 0.535, 0.6596]], "relaxed_in": "r²SCAN+U (U = 2.4 eV on Ni and 1.7 eV on Mn)", "starting_structure": "a calculated one from the Materials Project"}, "values": {"magnetic_order": "antiferromagnetic", "kind_of_order_is_decided_in_this_method": true, "net_moment_μB_per_formula_unit": 0.0, "site_moments_μB": {"Ni": [1.68, -1.68], "Mn": [2.73, -2.73], "O4": [0.03, -0.03]}, "list_of_orders": [{"order": "the ground state's order (spins opposed in none of the Mn–Ni pairs at 3.66 Å, none at 3.71 Å, all at 5.09 Å and all at 5.29 Å)", "energy_meV_per_magnetic_atom": -3.2}, {"order": "spins opposed in none of the Mn–Ni pairs at 3.66 Å, none at 3.71 Å, none at 5.09 Å and all at 5.29 Å", "energy_meV_per_magnetic_atom": -2.1}, {"order": "spins opposed in none of the Mn–Ni pairs at 3.66 Å, none at 3.71 Å, all at 5.09 Å and none at 5.29 Å", "energy_meV_per_magnetic_atom": -1.1}, {"order": "parallel spins", "energy_meV_per_magnetic_atom": 0}, {"order": "spins opposed in all of the Mn–Ni pairs at 3.66 Å, none at 3.71 Å, none at 5.09 Å and none at 5.29 Å", "energy_meV_per_magnetic_atom": 10.7}, {"order": "Mn opposed to Ni (spins opposed in all of the Mn–Ni pairs at 3.66 Å, all at 3.71 Å, all at 5.09 Å and all at 5.29 Å)", "energy_meV_per_magnetic_atom": 14.4}]}, "ground_state": {"method": "r²SCAN+U", "program": "dft", "energy_above_hull_meV_per_atom": 48}, "notes_on_the_results": {"notes": ["By their coarse meshes of k-points, the list's energies can be several meV off.", "Spins are parallel out to 4.68 Å, and opposed in all of the Mn–Ni pairs at 5.09 Å and in all of the Mn–Mn pairs at 5.20 Å. The spins form alternating (001) layers, 4.8 to 4.9 Å apart.", "This is the lowest state found from 27 collinear starts. The list's distances and energies, per Ni or Mn atom, are from rougher runs with fewer k-points, on the structure relaxed from parallel spins. With the full k-points, and relaxed only where that promised a gain, this state lies 3.2 meV per Ni or Mn atom below parallel spins. Relaxing this order promised next to no gain, so its structure is the one to which the parallel start relaxed. The list leaves out further states, from +2.0 up."]}}